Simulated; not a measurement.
{"formula": "BaMgZn2F8", "space_group": "P-1", "property": "dielectric response", "method": {"name": "r²SCAN perturbation theory, at 0 K", "program": "dft", "known_error": "In our tests against measurements, in r²SCAN, electronic permittivities of main-group and closed-shell compounds were typically 4% too high (65 crystals), and static ones under 20 were 4% off (85, mostly measured at room temperature)."}, "notes": ["The indices and the reflectance, at normal incidence, hold well below the gap and above the vibrations, and the polarisability is by Clausius and Mossotti's relation. A single permittivity is a mean over directions, and the single index and the reflectance follow from the mean electronic permittivity. The principal indices are listed lowest first, and the birefringence is their spread.", "Tensors have x along a and y in the plane of a and b, and a Born tensor is that of the atom at its site's listed position, with a row for each direction of the field. An element's sites are numbered in the structure's order.", "The listed frequencies are harmonic, at Γ and transverse, with each degenerate set given once. Stability away from Γ wasn't calculated.", "The remaining notes are on the crystal's structure and ground state.", "The gap of a halide in r²SCAN is typically 25 to 35% too narrow, by our tests."], "structure": {"cell": {"a": 4.52, "b": 4.879, "c": 7.727, "alpha": 94.3, "beta": 92.53, "gamma": 93.65}, "sites": [["Ba", "1a", 0, 0, 0], ["Mg", "1b", 0, 0, 0.5], ["Zn", "2i", 0.4742, 0.5419, 0.6881], ["F", "2i", 0.1463, 0.2304, 0.3188], ["F", "2i", 0.1914, 0.2309, 0.7086], ["F", "2i", 0.3257, 0.7304, 0.4844], ["F", "2i", 0.4443, 0.7246, 0.9149]], "relaxed_in": "r²SCAN", "starting_structure": "a calculated one from the Alexandria database"}, "values": {"static_permittivity": 7.46, "electronic_permittivity": 2.2, "ionic_permittivity": 5.26, "refractive_index": 1.48, "principal_refractive_indices": [1.45, 1.492, 1.508], "birefringence": 0.058, "reflectance_below_the_gap": 0.038, "electronic_polarisability_Å3_per_formula_unit": 11.6, "static_permittivity_tensor": [[8.46, 0.57, -0.49], [0.57, 7.54, -0.09], [-0.49, -0.09, 6.38]], "electronic_permittivity_tensor": [[2.21, 0.04, -0.04], [0.04, 2.15, 0.05], [-0.04, 0.05, 2.25]], "born_charges_e": [{"site": "Ba", "mean": 2.62, "tensor": [[2.87, 0.02, -0.12], [0, 2.18, 0.11], [-0.18, 0.23, 2.82]]}, {"site": "Mg", "mean": 2.1, "tensor": [[2.08, -0.01, 0], [-0.09, 2.18, 0.07], [0.03, -0.06, 2.04]]}, {"site": "Zn", "mean": 2.1, "tensor": [[2.01, 0.23, -0.16], [0.26, 2.07, 0.2], [-0.14, 0.15, 2.22]]}, {"site": "F1", "mean": -1.11, "tensor": [[-1.16, -0.31, 0.01], [-0.25, -0.99, -0.06], [-0.03, -0.05, -1.19]]}, {"site": "F2", "mean": -1.1, "tensor": [[-0.99, -0.33, 0.06], [-0.33, -1.2, 0.05], [0.08, 0.08, -1.12]]}, {"site": "F3", "mean": -1.09, "tensor": [[-1.04, 0.31, 0.03], [0.27, -1.07, -0.02], [0.04, 0.01, -1.15]]}, {"site": "F4", "mean": -1.16, "tensor": [[-1.3, 0.1, 0.13], [0.09, -0.98, -0.26], [0.13, -0.29, -1.19]]}], "infrared_active_frequencies_cm-1": [64, 79, 118, 127, 151, 184, 191, 208, 227, 269, 291, 336, 356, 378, 388, 408, 444, 508], "permittivity_that_each_adds": [0.19, 0.98, 0.28, 0.3, 0.84, 0.25, 0.58, 0.34, 0.4, 0.06, 0.07, 0.05, 0.23, 0.03, 0.09, 0.31, 0.22, 0.04], "other_optical_frequencies_cm-1": [102, 103, 137, 162, 175, 198, 255, 260, 274, 294, 334, 363, 420, 464, 498], "highest_polar_longitudinal_frequency_cm-1": 554}, "ground_state": {"method": "r²SCAN", "program": "dft", "energy_above_hull_meV_per_atom": 97, "magnetic_order": "none"}, "notes_on_the_results": {"notes": ["Of the 5.26 that the ions add to the mean permittivity, 0.98 comes from the vibration at 79 cm⁻¹ (kinetic energy 63% Ba and 24% F), 0.84 from that at 151 cm⁻¹ (53% F and 36% Zn) and 0.58 from that at 191 cm⁻¹ (79% F and 11% Ba). The lowest vibration that adds 0.1 or more is at 64 cm⁻¹ (45% Ba, 35% F and 15% Zn), and adds 0.19. The polar vibrations' mean frequency, weighted by what each adds and taken over inverse squares, is 127 cm⁻¹.", "The lowest optical vibration's kinetic energy is 45% Ba, 35% F and 15% Zn, and the highest one's 71% F and 28% Mg.", "The structure's symmetry forbids piezoelectricity."]}, "run_times": {"this_property": ["r²SCAN DFPT Γ-point phonons, permittivity and Born charges with their ground state (12 atoms, 60 k-points, further k-points of its own for the field's response): 48 s on 16 vCPUs (Intel Xeon)."]}}